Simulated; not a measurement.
{"formula": "WN", "space_group": "Pm-3m", "property": "shifts of the vibrations at Γ with pressure", "method": {"name": "harmonic modes at Γ, from force constants by perturbation theory in r²SCAN, in cells with 2% less and more volume, with the shape and atoms relaxed", "program": "The DFT code, with our own scripts for the modes and their slopes", "known_error": "In our only test on a metal, Sb, the slope was nearly twice the measured one, while in 14 insulators without moments, half of 62 measured slopes, all under 10 cm⁻¹ per GPa, were met within 0.4."}, "notes": ["A Grüneisen parameter is −d ln ν/d ln V, and a slope is that times the frequency over the bulk modulus, both at zero pressure and 0 K.", "In our tests, two codes' Grüneisen parameters differed by up to 0.15 for lines above 170 cm⁻¹, and mostly by up to 0.4 for those from 90 to 150, and none under 90 was compared. For a line near 90 cm⁻¹ that pressure softens fast, they were −5.9 and −4.4.", "In our tests on 20 non-magnetic metals in r²SCAN, 1.5 times the k-points along each axis changed the highest line's Grüneisen parameter by 3% or less in 18, and by 10 and 14% in the other two.", "The k-points can move a metal's low modes far: in our tests a denser mesh raised one by half in one metal, and made a large imaginary one real in another.", "The values leave out spin–orbit coupling."], "caution": "Some of these results are doubtful; see the notes after them.", "values": {"highest_mode_slope_cm-1_per_GPa": 4.2, "highest_mode_gruneisen_parameter": 2.65, "least_gruneisen_parameter_of_modes_from_50_cm-1": 0.47, "modes": [{"frequency_cm-1": 122, "symmetry": "T1u", "allowed_in": "infrared", "gruneisen_parameter": 3.1, "slope_cm-1_per_GPa": 1.0, "kinetic_energy_and_motion": "W 99%"}, {"frequency_cm-1": 139, "symmetry": "T2u", "allowed_in": "neither Raman nor infrared", "gruneisen_parameter": 1.6, "slope_cm-1_per_GPa": 0.6, "kinetic_energy_and_motion": "W 98%"}, {"frequency_cm-1": 391, "symmetry": "T1u", "allowed_in": "infrared", "gruneisen_parameter": 0.47, "slope_cm-1_per_GPa": 0.5, "kinetic_energy_and_motion": "N 95%"}, {"frequency_cm-1": 543, "symmetry": "T1u", "allowed_in": "infrared", "gruneisen_parameter": 2.59, "slope_cm-1_per_GPa": 3.8, "kinetic_energy_and_motion": "N 97%; stretches W–N"}, {"frequency_cm-1": 594, "symmetry": "T2u", "allowed_in": "neither Raman nor infrared", "gruneisen_parameter": 2.65, "slope_cm-1_per_GPa": 4.2, "kinetic_energy_and_motion": "N 98%; stretches W–N"}], "bulk_modulus_GPa": 372}, "measured": ["Measured on WN (P-6m2): bulk modulus 342 GPa (powder, hydrostatic volume compression).", "Measured on WN (P-6m2): bulk modulus 383 GPa."], "structure": {"cell": {"a": 4.101}, "sites": [["W", "3c", 0, 0.5, 0.5], ["N", "3d", 0.5, 0, 0]], "relaxed_in": "r²SCAN", "starting_structure": "a calculated one from the Open Quantum Materials Database"}, "ground_state": {"method": "r²SCAN", "program": "dft", "energy_above_hull_meV_per_atom": 0, "magnetic_order": "none"}, "notes_on_the_results": {"notes": ["If it's really a metal, free electrons largely hide the infrared lines.", "A separate calculation of its harmonic spectrum, by frozen waves, found no imaginary mode at its own wavevectors."]}, "run_times": {"this_property": ["r²SCAN relaxation in a fixed cell, 3 runs (6 atoms, 1,372 k-points, 1 step): 7 to 8 s each on 4 vCPUs (AMD EPYC), summing to 22 s.", "r²SCAN DFPT Γ-point phonons with their ground state, 3 runs (6 atoms, 1,372 k-points): 59 to 70 s each on 16 vCPUs (AMD EPYC), summing to 3.2 min.", "Together these used 53 vCPU-minutes."]}}